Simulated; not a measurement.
{"formula": "RbPaH2Cl8", "space_group": "P-1", "property": "relaxed structure and formation energy", "method": {"name": "r²SCAN+rVV10", "program": "dft", "known_error": "On compounds of Pa to Cm in our tests, with or without rVV10, it missed over 50 measured formation enthalpies by 0.07 to 0.08 eV per atom and 147 volumes by 2.2% on average. Its competing phases and elements may have used any of our builds. Put on one zero, their energies agreed within 0.13 meV per atom in nine of ten, but about one magnetic run in fifty ended in another state."}, "notes": ["The values with spin–orbit coupling rest on a further run, with no atom moved. All the others leave it out. With Pa to Cm we haven't tested the coupling's effect on the formation energy against measurement, and it can differ much between functionals and between programs.", "The hull is built from a list of measured and predicted phases of these elements, in the same method. Most of those were relaxed by a learned potential and then loosely by DFT, which in a few left the potential's cell as it was.", "In our tests the cohesive energies of Th to Cm missed by up to 1 eV per atom.", "A label such as Cl1 counts that element's sites, in the structure's order.", "The formation energy is relative to bcc Rb, tetragonal Pa, H₂ molecules and Cl₂ molecules.", "Our list of phases has no other structure of this formula, so none was compared.", "Few compounds of Pa have been made, so a missing competing phase is likelier than usual.", "Protactinium has no stable isotope, so this crystal is radioactive.", "Where empty 5f levels set the gap, that in r²SCAN+rVV10 can be far narrower than a hybrid functional's, and we haven't tested it against measurement.", "With spin–orbit coupling a gap in r²SCAN+rVV10 is usually too narrow, so it needn't be nearer the real one than the gap without."], "caution": "Some of these results are doubtful; see the notes after them.", "values": {"formation_energy_eV_per_atom": -1.724, "energy_above_hull_meV_per_atom": 9, "cohesive_energy_eV_per_atom": 3.63, "band_gap_eV": 2.93, "gap_is_direct": false, "least_direct_gap_eV": 2.94, "density_g_per_cm3": 3.22, "volume_Å3_per_atom": 25.89, "magnetic_order": "none", "formation_energy_with_spin_orbit_eV_per_atom": -1.731, "band_gap_with_spin_orbit_eV": 2.79, "least_direct_gap_with_spin_orbit_eV": 2.79, "dimensions_of_bonding": 3, "is_polar": false, "nearest_neighbours_Å": {"H–Cl": 1.3, "Pa–Cl": 2.53, "Rb–Cl": 3.43}, "neighbours": {"Rb": "12 Cl at 3.43 to 3.79 Å [RbCl₁₂ cuboctahedron]", "Pa": "6 Cl (2 at 2.53, 2 at 2.56 and 2 at 2.57 Å) [PaCl₆ octahedron]", "H": "1 Cl at 1.30 Å, facing 1 Cl at 2.29 Å (Cl–H···Cl 171°)", "Cl1": "1 H at 1.30 Å and 2 Rb at 3.61 Å (Rb–Cl–Rb 127°)", "Cl2": "1 Pa at 2.53 Å and 1 Rb at 3.62 Å", "Cl3": "1 Pa at 2.56 Å and 2 Rb at 3.43 and 3.79 Å", "Cl4": "1 H at 2.29 Å (bonded to another atom), 1 Pa at 2.57 Å and 1 Rb at 3.59 Å"}, "lowest_mixture_of_other_formulas": [{"formula": "RbPaCl6", "space_group": "R-3", "share_of_atoms": 0.667, "formation_energy_eV_per_atom": -2.283, "structure_is_from": "our own calculations"}, {"formula": "HCl", "space_group": "Cmc2_1", "share_of_atoms": 0.333, "formation_energy_eV_per_atom": -0.632, "structure_is_from": "the Materials Project"}], "energy_above_that_mixture_meV_per_atom": 9}, "structure": {"cell": {"a": 6.256, "b": 6.454, "c": 7.989, "alpha": 84.73, "beta": 78.42, "gamma": 80.05}, "sites": [["Rb", "1a", 0, 0, 0], ["Pa", "1f", 0.5, 0, 0.5], ["H", "2i", 0.3632, 0.4237, 0.1871], ["Cl", "2i", 0.2058, 0.4541, 0.0989], ["Cl", "2i", 0.1196, 0.2174, 0.5636], ["Cl", "2i", 0.43, 0.891, 0.218], ["Cl", "2i", 0.3472, 0.6838, 0.6725]], "relaxed_in": "r²SCAN+rVV10", "before_relaxation": {"source": "a calculated one from the Alexandria database", "space_group": "P-1", "cell": {"a": 7.173, "b": 7.459, "c": 7.78, "alpha": 89.82, "beta": 80.57, "gamma": 83.78}, "sites": [["Rb", "1a", 0, 0, 0], ["Pa", "1f", 0.5, 0, 0.5], ["H", "2i", 0.3464, 0.3398, 0.1617], ["Cl", "2i", 0.193, 0.3907, 0.0966], ["Cl", "2i", 0.1963, 0.2039, 0.6111], ["Cl", "2i", 0.3355, 0.8629, 0.2725], ["Cl", "2i", 0.3881, 0.7604, 0.724]]}}, "notes_on_the_results": {"notes": ["DFT reaches this structure both by itself and after a learned potential has taken the relaxation's first steps. No distortion of lower symmetry was looked for, except any that an order of spins or orbitals brings, so the crystal may be unstable against one.", "The crystal's relaxation moved far from the starting structure.", "The crystal's strongest bonds, judged by their lengths, formed layers before its relaxation, and now form a three-dimensional network. A bond that joins them, Rb–Cl, has shortened from 4.70 to 3.61 Å.", "No moments survive from a start with parallel spins.", "The band gap is indirect, from the zone-boundary point k = (0.5, 0, 0.5) to the zone-boundary point k = (0.5, 0.5, 0). The least direct gap lies at the zone-boundary point k = (0.5, 0, 0.5). Here k is in the reciprocal axes of the conventional cell."]}, "run_times": {"relaxation_and_ground_state": ["The learned potential PET-MAD, first guess at the structure, which DFT may not use (12 atoms): 15 s on 4 vCPUs (AMD EPYC).", "r²SCAN+rVV10 single point, 3 runs (12 atoms): from 9 s (36 k-points, spin-polarised) to 10 s (120 k-points) on 16 vCPUs (AMD EPYC), summing to 29 s.", "r²SCAN+rVV10 single point (12 atoms, 24 k-points): 12 s on 4 vCPUs (AMD EPYC).", "r²SCAN+rVV10 relaxation, 4 runs (12 atoms): from 7 s (24 k-points, 2 steps) to 16 s (16 k-points, 10 steps) on 16 vCPUs (AMD EPYC), summing to 47 s.", "r²SCAN+rVV10 single point with band energies, 2 runs (12 atoms, 36 k-points): 9 s (bands at 45 k-points) and 12 s (bands at 145 k-points) on 16 vCPUs (AMD EPYC).", "r²SCAN+rVV10+SOC single point with band energies, 2 runs (12 atoms, 24 k-points): 12 s (with a search for the band edges over many further k-points) and 13 s (bands at 13 k-points) on 16 vCPUs (AMD EPYC).", "Together these used 34 vCPU-minutes."]}}